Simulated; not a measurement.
{"formula": "KCuBr2F", "space_group": "P2_1/m", "property": "band gap", "method": {"name": "HSE06, without phonons or spin–orbit coupling", "program": "dft", "known_error": "In our tests on 44 magnetic insulators of 3d metals, HSE06 missed the measured gap, mostly an edge of absorption, by 0.7 eV on average, and was usually too wide."}, "notes": ["Whether the gap is direct is judged in the zone of the magnetic cell, which is twice as large as the crystal's primitive cell and folds its bands.", "The remaining notes are on the crystal's structure and ground state.", "r²SCAN+rVV10 can choose the wrong magnetic order, or give one to a crystal that really has none."], "caution": "The crystal's structure or ground state is in some doubt; see the notes after the results.", "values": {"band_gap_eV": 2.18, "gap_type": "indirect, but nearly direct", "least_direct_gap_eV": 2.2, "sizes_of_the_largest_moments_within_atomic_spheres_μB": {"Cu": 0.67, "Br": 0.1}}, "structure": {"cell": {"a": 6.965, "b": 4.235, "c": 8.071, "beta": 106.6}, "sites": [["K", "2e", 0.1089, 0.25, 0.3245], ["Cu", "2e", 0.3722, 0.25, 0.7897], ["Br", "2e", 0.6037, 0.25, 0.3736], ["Br", "2e", 0.7113, 0.25, 0.9526], ["F", "2e", 0.0988, 0.25, 0.688]], "relaxed_in": "r²SCAN+rVV10", "starting_structure": "a calculated one from the Alexandria database"}, "ground_state": {"method": "r²SCAN+rVV10", "program": "dft", "energy_above_hull_meV_per_atom": 43, "band_gap_eV": 0.59, "magnetic_order": "antiferromagnetic"}, "notes_on_the_results": {"notes": ["The remaining notes are on the crystal's structure and ground state.", "The crystal's relaxation moved far from the starting structure."]}, "run_times": {"this_property": ["HSE06 single point with band energies (20 atoms, 18 k-points, bands at 7 k-points, spin-polarised): 59 s on 16 vCPUs (Intel Xeon)."]}}